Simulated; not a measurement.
{"formula": "CuAuGa2O4", "space_group": "P-6m2", "property": "point defect", "of": {"defect": "Cr on Cu's site"}, "method": {"name": "HSE06 supercell at one k-point, with the atoms held where r²SCAN left them after a search in PBEsol, and corrected for its size", "program": "VASP 6.6.1, with our DFT code for the band gap and the permittivities, and pydefect 0.10.1 for the correction", "known_error": "Twelve levels of V to Ni in five semiconductors, none an oxide or halide, lay 0.2 eV too near the valence band on average and up to 0.75."}, "notes": ["Charges from +3 to −1 were calculated, in a supercell of 96 atoms whose images lie 10.3 Å apart. There, at one mean-value k-point, away from Γ, VASP relaxed 26 defect structures with PBEsol, and then, with r²SCAN, the best at each charge that the defect held. A relaxation stops, often at its first step in the second functional, once it is predicted to gain under 4 meV more in the first or 8 meV in the second, and that gain is counted. One that runs out of steps may have up to 50 meV left. The size correction (after Kumagai and Oba) uses a static permittivity of 8.1 to 12.3 by axis.", "Only the nearest neighbours are listed, so longer bonds may be left out.", "The remaining notes are on the crystal's structure and ground state.", "r²SCAN binds monovalent Cu in oxides too weakly against divalent Cu and the metal, by about 0.1 eV for each Cu atom in our test against measurement. So it makes Cu₂O unstable against CuO and Cu, though the real one is stable.", "r²SCAN puts Cu's and Ag's filled d levels too high, so such a compound's gap is typically 0.8 to 1.5 eV too narrow, and can close."], "caution": "Some of these results are doubtful; see the notes after them.", "values": {"host_band_gap_eV": 1.49, "stable_charges": [1, 0], "transition_levels": [{"charges": "+1/0", "above_valence_band_eV": 0.68, "below_conduction_band_eV": 0.81}]}, "structure": {"cell": {"a": 2.986, "c": 11.879}, "sites": [["Cu", "1a", 0, 0, 0], ["Au", "1d", "1/3", "2/3", 0.5], ["Ga", "2i", "2/3", "1/3", 0.2402], ["O", "2g", 0, 0, 0.1556], ["O", "2h", "1/3", "2/3", 0.3236]], "relaxed_in": "r²SCAN", "starting_structure": "a calculated one from the Open Quantum Materials Database"}, "ground_state": {"method": "r²SCAN", "program": "our DFT code", "energy_above_hull_meV_per_atom": 77, "magnetic_order": "none"}, "notes_on_the_results": {"notes": ["VASP then ran HSE06 on three of the defect's structures and on the perfect cell, with the atoms held. Those are the states that were stable in r²SCAN or might become so, with any other spin that lay lowest in PBEsol but that neither of the two could hold, and the hybrid hasn't tested any other charge. The valence-band top is the perfect cell's highest level, moved by r²SCAN's step from its k-point to the true top, and the gap of 1.5 eV is HSE06's by our DFT code. These values leave out spin–orbit coupling, which narrows the ground state's gap by 0.09 eV.", "As the Fermi level rises through the gap, the defect's charge goes from +1 to 0. (+1/0) lies 0.68 eV above the valence-band top and 0.81 eV below the conduction-band bottom. No negative state was found to be stable in the gap.", "Counting from the valence-band top, the study from r²SCAN's energies, in the same gap, has (+1/0) at 0.78 eV.", "At a charge of +1, with four unpaired electrons and 96% of the atoms' spin on one Cr, it has 2 O at 1.92 Å, where Cu had 2 O at 1.85 Å. At a charge of 0, with five unpaired electrons and 87% of the atoms' spin on one Cr, it has 2 O at 1.94 Å, where Cu had 2 O at 1.85 Å.", "In HSE06 some of the charge is in a band at a charge of +3, so that state is left out.", "At a charge of +1 and −1 at least one starting structure didn't settle, or rearranged the whole cell, and is left out. Where Cr has a partly filled d or f shell, its levels are less sure, since its structures and spins come from semilocal functionals, and a hybrid too can misplace such a shell."]}, "run_times": {"this_property": ["Our DFT code, r²SCAN single point (8 atoms, 128 k-points): 10 s on 4 vCPUs (Intel Xeon).", "Our DFT code, HSE06 single point with band energies (8 atoms, 243 k-points, bands at 2 k-points): 48 s on 16 vCPUs (Intel Xeon).", "Our DFT code, r²SCAN single point with band energies (8 atoms, 300 k-points, bands at 4 k-points): 9 s on 4 vCPUs (Intel Xeon).", "Our DFT code, r²SCAN DFPT Γ-point phonons, permittivity and Born charges with their ground state (8 atoms, 243 k-points, further k-points of its own for the field's response): 52 s on 16 vCPUs (Intel Xeon).", "pydefect, finite-size charge corrections, 21 runs: 2 to 4 s each on 4 vCPUs, summing to 51 s.", "Its runs, timed or not, include those on the perfect crystal, and the semilocal search for the defect's structures."]}}